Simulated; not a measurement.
{"formula": "C24H26Cd2N4O10", "space_group": "P-1", "property": "band gap under pressure", "method": {"name": "r²SCAN+rVV10, from cells of slightly less and more volume with the shape and atoms relaxed, at 0 K", "program": "dft", "known_error": "In our tests of r²SCAN on nine mostly stiff crystals without moments, the gap's dE/d ln V was on average 1.0 eV from the measured one and its dE/dP 7 meV per GPa, though a soft crystal's error per GPa can be many times that."}, "notes": ["The remaining notes are on the crystal's structure and ground state.", "The gap in r²SCAN+rVV10 is typically 20 to 30% too narrow, by our tests."], "caution": "Some of these results are doubtful; see the notes after them.", "structure": {"cell": {"a": 7.979, "b": 9.262, "c": 9.479, "alpha": 62.88, "beta": 92.73, "gamma": 85.02}, "sites": [["N", "2i", 0.0522, 0.285, 0.2156], ["N", "2i", 0.1795, 0.6862, 0.6749], ["H", "2i", 0.0466, 0.6043, 0.1006], ["H", "2i", 0.0161, 0.2471, 0.6651], ["H", "2i", 0.0755, 0.5474, 0.3061], ["H", "2i", 0.1276, 0.3699, 0.7981], ["H", "2i", 0.1611, 0.9771, 0.221], ["H", "2i", 0.1612, 0.3162, 0.1595], ["H", "2i", 0.1883, 0.881, 0.0152], ["H", "2i", 0.3734, 0.9571, 0.5438], ["H", "2i", 0.3451, 0.1137, 0.8924], ["H", "2i", 0.3761, 0.0361, 0.1007], ["H", "2i", 0.3944, 0.3936, 0.9809], ["H", "2i", 0.3923, 0.4544, 0.1104], ["H", "2i", 0.3563, 0.8291, 0.9248], ["Cd", "2i", 0.3761, 0.5852, 0.5731], ["C", "2i", 0.0128, 0.4478, 0.7883], ["C", "2i", 0.0126, 0.8612, 0.7303], ["C", "2i", 0.0437, 0.9943, 0.2669], ["C", "2i", 0.0503, 0.6144, 0.7492], ["C", "2i", 0.0552, 0.1312, 0.6681], ["C", "2i", 0.1603, 0.8426, 0.6617], ["C", "2i", 0.2051, 0.1144, 0.6016], ["C", "2i", 0.2587, 0.9698, 0.596], ["C", "2i", 0.3085, 0.2538, 0.5394], ["C", "2i", 0.3257, 0.8572, 0.0213], ["C", "2i", 0.387, 0.7126, 0.1804], ["C", "2i", 0.4046, 0.0095, 1.0024], ["O", "2i", 0.2667, 0.3716, 0.5691], ["O", "2i", 0.327, 0.404, 0.0599], ["O", "2i", 0.3368, 0.716, 0.302], ["O", "2i", 0.4309, 0.2451, 0.4628], ["O", "2i", 0.4888, 0.5967, 0.1829]], "relaxed_in": "r²SCAN+rVV10", "starting_structure": "a measured one from the Crystallography Open Database"}, "values": {"gap_slope_with_pressure_meV_per_GPa": null, "gap_slope_with_log_volume_eV": null, "least_direct_gap_slope_with_log_volume_eV": null, "hydrostatic_bulk_modulus_GPa": null}, "ground_state": {"method": "r²SCAN+rVV10", "program": "dft", "energy_above_hull_meV_per_atom": 116, "band_gap_eV": 3.8, "magnetic_order": "none"}, "notes_on_the_results": {"notes": ["Under pressure the structure rearranges, with atoms moving by up to 0.26 Å, so the numbers that follow may be far off, and don't count as results. With 2% less and more volume (steps of 0.02 in ln V), and the shape and atoms relaxed, the pressure changes by +0.23 and −0.30 GPa, which is a bulk modulus of 13.1 GPa. Each 1% of volume changes a by 0.94%, b by 0.06% and c by −0.36%, and the angles too. The r²SCAN+rVV10 gap changes by −8 meV when squeezed and by +44 meV when stretched. Those make no single slope. The squeezed side alone gives a dE/d ln V of 0.42 eV and the stretched side 2.18, and neither counts as a result. The least direct gap changes by −9 meV when squeezed and by +46 meV when stretched. Those make no single slope. The squeezed side alone gives a dE/d ln V of 0.44 eV and the stretched side 2.31, and neither counts as a result."]}, "run_times": {"this_property": ["r²SCAN+rVV10 relaxation in a fixed cell, 11 runs (66 atoms, 64 k-points): from 52 s (1 step) to 3.1 min (11 steps) on 16 vCPUs, summing to 21 min.", "r²SCAN+rVV10 single point with band energies, 3 runs (66 atoms, 18 k-points): from 27 s (bands at 67 k-points) to 30 s (bands at 66 k-points) on 16 vCPUs (AMD EPYC), summing to 85 s.", "Together these used 6.0 vCPU-hours."]}}